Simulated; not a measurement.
{"material": "AlN with Ca on 8.33% of the cation sites and Zr on 8.33% of the cation sites, as a (0001) film at +1% biaxial strain", "wanted": "its permittivity, stiffness and piezoelectric constants", "series": ["AlN with 4 X on cation sites and 4 Zr on cation sites, in a cell of 48 formula units, as a film at +1% strain: the element X changes", "AlN with 4 Ca on cation sites and 4 X on cation sites, in a cell of 48 formula units, as a film at +1% strain: the element X changes", "AlN with 4 Ca on cation sites and 4 Zr on cation sites, in a cell of 48 formula units, as a film: the strain changes", "AlN with n Ca on cation sites and n Zr on cation sites, in a cell of 48 formula units, as a film at +1% strain: the number n changes"], "method": "Plane-wave PAW DFT in our DFT code, at 0 K, in a neutral periodic cell of 48 formula units, Al40Ca4Zr4N48, with a smooth cutoff centred at 570 eV (510 in HSE06). Structures were searched with the learned potential PET-MAD, and relaxed on the forces of r²SCAN+rVV10. The cations are in one fixed quasi-random arrangement. The film is a bulk cell with no surfaces, whose plane is held at this strain from the same composition's stress-free wurtzite phase (positive is tensile). Its height is free. Values in r²SCAN, PBEsol and LDA are each relaxed again in that functional, on its own lattice. Gaps are between the last filled and the first empty level on four k-points that include Γ, after a search for lower electronic states, and HSE06's are on the r²SCAN+rVV10 structures. Optical permittivities and Born charges are by perturbation theory, on k-points that our DFT code refines. The ions' harmonic response, the stiffness and the Berry phases are by finite differences on the k-point (¼, ¼, ¼).", "definitions": "Permittivities are relative and at fixed strain, stiffnesses are at fixed field, and piezoelectric constants are the proper ones. All are those of one domain, with no part from moving walls, hopping defects or a change of phase. Axis 3 is c, from a cation to the anion that it bonds along c, and the tensors are averaged about it. d33f = e33/C33 and e31f = e31 − e33·C13/C33 are a clamped film's, kt² = e33²/(e33² + ε₀·ε33·C33), and the sound speed is the longitudinal one at open circuit. Stiffnesses are the slopes of the stress in the strained state, and C13 is that of σ3. The effective polar frequency is that at which one vibration with all the Born charges' strength would give the ions' part of the permittivity. The shifts are means along axis 3, for a field or a strain along it, and linearity is tested only there. Coordinations are Hoppe's effective ones.", "known_errors": ["Mean errors of r²SCAN+rVV10 against measurements at room temperature, with marks that were set beforehand: undoped wurtzites' stiffness, 5% on 15 values (mark 10%); undoped wurtzites' piezoelectric constants, 17% on 6 values (mark 20%); undoped wurtzites' static permittivity, 8% on 5 values (mark 15%); AlScN's stiffness, 5% on 14 values (mark 10%) and 8% on 6 changes with doping (mark 50%); AlScN's piezoelectric constants e, 10% on 11 values (mark 20%) and 22% on 2 changes with doping (mark 50%); AlScN's piezoelectric constants d, 13% on 7 values (mark 30%); d33 in wurtzite alloys other than AlScN, 57% on 4 values (mark 30%), which misses; their gain in d33, 37% on 6 changes with doping (mark 50%); AlN alloys' coupling, 36% on 7 values (mark 30%) and 65% on 2 changes with doping (mark 50%), which misses; AlN alloys' sound speed, 6% on 5 values (mark 7%) and 20% on 3 changes with doping (mark 50%); AlN alloys' static permittivity, 19% on 8 values (mark 20%); wurtzites' optical permittivity, 12% on 11 values (mark 10%) and 37% on 5 changes with doping (mark 50%), which misses.", "For AlN and its alloys alone, the sizes were off by these amounts: static permittivity −35 to +15% (9 values); constants e −13 to +24% (14 values); constants d −22 to +28% (9 values); coupling −4 to +94% (7 values); stiffness −16 to +14% (19 values); optical permittivity −6 to −3% (3 values).", "Most alloys' measured values are films' or resonators', and laboratories differ by up to about half, so that error may not all be the method's. Strained films, GaN's piezoelectric constants and hosts other than AlN, GaN and ZnO weren't checked against measurements.", "Against denser k-meshes, in three alloys, the semilocal permittivities, stiffnesses and e33 moved by 0.2% at most, and the shears' e by under 2%.", "In 8 polar cells VASP, along our DFT code's patterns of shifts, differed on average by 12.6% in the ions' part of ε33, 1.2% in e33 and 0.3% in C33.", "In 12 nitride alloys, the standard deviation between two or three quasi-random arrangements was 0 to 8% in e33, 1 to 12% in d33f and 0 to 5% in ε33."], "phases": {"wurtzite": {"static_permittivity_33": {"r²SCAN+rVV10": 11.61, "r²SCAN": 11.64, "PBEsol": 12.5, "LDA": 12.23}, "static_permittivity_11": {"r²SCAN+rVV10": 9.17, "r²SCAN": 9.2, "PBEsol": 9.73, "LDA": 9.52}, "optical_permittivity_33": {"r²SCAN+rVV10": 4.91, "r²SCAN": 4.89, "PBEsol": 5.4, "LDA": 5.31}, "optical_permittivity_11": {"r²SCAN+rVV10": 4.7, "r²SCAN": 4.68, "PBEsol": 5.13, "LDA": 5.05}, "e33_C_per_m2": {"r²SCAN+rVV10": 1.97, "r²SCAN": 1.92, "PBEsol": 2.11, "LDA": 2.21}, "e31_C_per_m2": {"r²SCAN+rVV10": -0.6, "r²SCAN": -0.57, "PBEsol": -0.64, "LDA": -0.68}, "e15_C_per_m2": {"r²SCAN+rVV10": -0.29, "r²SCAN": -0.27, "PBEsol": -0.3, "LDA": -0.32}, "d33f_pm_per_V": {"r²SCAN+rVV10": 7.43, "r²SCAN": 7.19, "PBEsol": 8.78, "LDA": 8.85}, "e31f_C_per_m2": {"r²SCAN+rVV10": -1.45, "r²SCAN": -1.38, "PBEsol": -1.63, "LDA": -1.75}, "thickness_coupling_kt2_percent": {"r²SCAN+rVV10": 12.5, "r²SCAN": 11.8, "PBEsol": 14.3, "LDA": 15.3}, "C33_GPa": {"r²SCAN+rVV10": 266, "r²SCAN": 266, "PBEsol": 240, "LDA": 249}, "C11_GPa": {"r²SCAN+rVV10": 315, "r²SCAN": 314, "PBEsol": 296, "LDA": 310}, "C12_GPa": {"r²SCAN+rVV10": 129, "r²SCAN": 126, "PBEsol": 126, "LDA": 134}, "C13_GPa": {"r²SCAN+rVV10": 115, "r²SCAN": 112, "PBEsol": 113, "LDA": 121}, "C44_GPa": {"r²SCAN+rVV10": 104, "r²SCAN": 104, "PBEsol": 96, "LDA": 100}, "sound_speed_along_c_km_per_s": {"r²SCAN+rVV10": 9.36, "r²SCAN": 9.36, "PBEsol": 9.01, "LDA": 9.12}, "gap_eV": {"r²SCAN+rVV10": 2.63, "r²SCAN": 2.64, "PBEsol": 2.26, "LDA": 2.23, "HSE06": 3.45}, "lattice_constants_A": {"r²SCAN+rVV10": [3.239, 5.006], "r²SCAN": [3.243, 5.016], "PBEsol": [3.246, 5.002], "LDA": [3.221, 4.957]}, "what_explains_them_in_r²SCAN+rVV10": {"c_over_a": 1.546, "mean_u": 0.3903, "least_and_most_buckling_of_a_column_A": [0.21, 0.65], "volume_per_cation_site_A3": 22.74, "density_g_per_cm3": 3.464, "by_element": {"Al": {"coordination": 3.9, "bond_A": 1.91, "bader_charge_e": 2.49, "born_charge_11_33_e": [2.58, 2.73], "shift_against_N_pm_per_MV_per_cm": 0.27, "shift_against_N_pm_per_percent_of_strain": 1.0}, "Ca": {"coordination": 4.0, "bond_A": 2.264, "bader_charge_e": 1.44, "born_charge_11_33_e": [2.14, 2.34], "shift_against_N_pm_per_MV_per_cm": 0.35, "shift_against_N_pm_per_percent_of_strain": 2.47}, "Zr": {"coordination": 4.1, "bond_A": 2.078, "bader_charge_e": 2.3, "born_charge_11_33_e": [3.82, 4.26], "shift_against_N_pm_per_MV_per_cm": 0.42, "shift_against_N_pm_per_percent_of_strain": 1.87}, "N": {"coordination": 3.7, "bond_A": 1.927, "bader_charge_e": -2.39, "born_charge_11_33_e": [-2.65, -2.83]}}, "mean_stress_in_the_plane_GPa": 3.6, "effective_polar_frequency_11_33_per_cm": [598, 522], "ions'_part_of_the_permittivity_33": {"linear": 6.7, "between fields of ±1 MV/cm": 6.7}, "with_the_ions_clamped": {"e33_C_per_m2": -0.43, "C33_GPa": 401}, "ions'_part_of_e33_C_per_m2": {"linear": 2.4, "between strains of ±0.5%": 2.4}}}}, "changes": {"from": "AlN with Ca on 8.33% of the cation sites and Zr on 8.33% of the cation sites, as a (0001) film at 0% biaxial strain", "the wurtzite phase's static permittivity along c": {"r²SCAN+rVV10": 0.32, "r²SCAN": 0.31, "PBEsol": 0.39, "LDA": 0.4, "methods_agree_on_the_sign": "yes"}, "the wurtzite phase's e33, in C/m²": {"r²SCAN+rVV10": 0.24, "r²SCAN": 0.24, "PBEsol": 0.27, "LDA": 0.28, "methods_agree_on_the_sign": "yes"}, "the wurtzite phase's d33 with its plane clamped, in pm/V": {"r²SCAN+rVV10": 1.41, "r²SCAN": 1.37, "PBEsol": 1.78, "LDA": 1.79, "methods_agree_on_the_sign": "yes"}, "the wurtzite phase's thickness coupling kt², in %": {"r²SCAN+rVV10": 3.0, "r²SCAN": 2.9, "PBEsol": 3.6, "LDA": 3.8, "methods_agree_on_the_sign": "yes"}, "the wurtzite phase's C33, in GPa": {"r²SCAN+rVV10": -22, "r²SCAN": -22, "PBEsol": -23, "LDA": -25, "methods_agree_on_the_sign": "yes"}}, "r²SCAN+rVV10_structure_of_the_wurtzite_phase": {"cell_A": [[9.716, 0.0, 0.0], [0.0, 11.219, 0.0], [0.0, 0.0, 10.012]], "fractional_positions": {"Al": "0.0011 0.9992 0.9994; 0.1635 0.2464 0.9966; 0.0005 0.1617 0.2497; 0.1599 0.4063 0.2495; 0.9962 0.9985 0.5024; 0.1586 0.2506 0.5015; 0.9970 0.1654 0.7493; 0.1602 0.4079 0.7512; 0.0077 0.5033 0.9943; 0.1579 0.7557 0.0015; 0.0018 0.6723 0.2556; 0.1579 0.9249 0.2509; 0.9945 0.5010 0.5092; 0.1538 0.7581 0.5046; 0.9977 0.6689 0.7500; 0.1593 0.9200 0.7549; 0.3292 0.9977 0.9977; 0.5005 0.2531 0.0045; 0.3302 0.1738 0.2455; 0.5046 0.4028 0.2488; 0.5036 0.2446 0.4967; 0.3317 0.1571 0.7535; 0.3292 0.4911 0.0142; 0.4972 0.7519 0.9979; 0.5059 0.9288 0.2567; 0.5104 0.7562 0.5083; 0.4969 0.9164 0.7520; 0.8322 0.2510 0.9912; 0.6682 0.1589 0.2558; 0.6728 0.9966 0.5056; 0.8342 0.2462 0.5047; 0.6653 0.1656 0.7443; 0.8386 0.4189 0.7548; 0.6637 0.5002 0.9960; 0.8447 0.7517 0.9949; 0.8374 0.9242 0.2566; 0.6775 0.5010 0.5106; 0.8378 0.7527 0.5079; 0.6768 0.6725 0.7523; 0.8417 0.9150 0.7497", "Ca": "0.3319 0.0090 0.4922; 0.5052 0.4026 0.7487; 0.3297 0.6676 0.7537; 0.6681 0.0033 0.9845", "Zr": "0.3262 0.6729 0.2318; 0.3290 0.4891 0.4819; 0.8405 0.4123 0.2419; 0.6715 0.6750 0.2446", "N": "0.9973 0.0040 0.1904; 0.1582 0.2480 0.1865; 0.9970 0.1644 0.4415; 0.1370 0.4101 0.4358; 0.9984 0.0052 0.6919; 0.1622 0.2443 0.6944; 0.9970 0.1661 0.9406; 0.1673 0.4134 0.9450; 0.0156 0.5105 0.1868; 0.1496 0.7627 0.1920; 0.9960 0.6623 0.4444; 0.1397 0.9092 0.4332; 0.0015 0.4994 0.6994; 0.1401 0.7641 0.6893; 0.0041 0.6641 0.9415; 0.1636 0.9177 0.9493; 0.3314 0.0041 0.2013; 0.5060 0.2420 0.1947; 0.3284 0.2075 0.4276; 0.5259 0.4115 0.4439; 0.3262 0.9942 0.7162; 0.4950 0.2144 0.6773; 0.3333 0.1685 0.9483; 0.4949 0.4207 0.9749; 0.3313 0.4818 0.2159; 0.5013 0.7687 0.1892; 0.3330 0.6796 0.4490; 0.5248 0.9078 0.4404; 0.3089 0.4816 0.6754; 0.5261 0.7586 0.6917; 0.3272 0.6602 0.9938; 0.4746 0.9028 0.9382; 0.6724 0.9998 0.2107; 0.8332 0.2369 0.1870; 0.6724 0.1642 0.4457; 0.8351 0.4148 0.4486; 0.6733 0.9983 0.7031; 0.8344 0.2537 0.6937; 0.6634 0.1997 0.9279; 0.8383 0.4213 0.9539; 0.6593 0.4963 0.1902; 0.8489 0.7592 0.1899; 0.6733 0.6642 0.4491; 0.8355 0.9144 0.4483; 0.6929 0.5131 0.6960; 0.8374 0.7511 0.6954; 0.6692 0.6687 0.9541; 0.8610 0.9042 0.9342"}}, "run_times": ["one phase's search with PET-MAD, and its r²SCAN+rVV10 relaxations in our DFT code, 2 runs (96 atoms): 150 to 359 s each on 4 vCPUs (AMD EPYC).", "one phase's r²SCAN+rVV10 relaxations in our DFT code as a clamped film, with starts and steps from PET-MAD (96 atoms): 117 s on 8 vCPUs (AMD EPYC).", "r²SCAN+rVV10 relaxations and responses to fields and strains, for 1 phase, in our DFT code (96 atoms): 834 s on 16 vCPUs (Intel Xeon).", "the phases relaxed again in r²SCAN, in our DFT code, with steps from PET-MAD (96 atoms): 123 s on 8 vCPUs (Intel Xeon).", "r²SCAN relaxations and responses to fields and strains, for 1 phase, in our DFT code (96 atoms): 527 s on 16 vCPUs (Intel Xeon).", "the phases relaxed again in PBEsol, in our DFT code, with steps from PET-MAD (96 atoms): 162 s on 8 vCPUs (Intel Xeon).", "PBEsol relaxations and responses to fields and strains, for 1 phase, in our DFT code (96 atoms): 307 s on 16 vCPUs (Intel Xeon).", "the phases relaxed again in LDA, in our DFT code, with steps from PET-MAD (96 atoms): 92 s on 8 vCPUs (Intel Xeon).", "LDA relaxations and responses to fields and strains, for 1 phase, in our DFT code (96 atoms): 273 s on 16 vCPUs (Intel Xeon).", "HSE06 single points in our DFT code, with a search for lower electronic states (96 atoms): 11 s on one H100."]}